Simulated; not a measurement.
{"formula": "Cs2Pb2Si2O7", "space_group": "P-3m1", "property": "orbital make-up of the electronic states", "method": {"name": "r²SCAN, with Löwdin's projections of the states", "program": "our DFT code", "known_error": "In our tests on 61 crystals, our DFT code and VASP agreed within 0.05 eV on a centre and 1 point on a share nine times in ten, but another choice of orbitals often changes a share by 10 to 60% of itself, and typically moves a centre by 0.1 eV, or by 0.3 for an early metal's d and 0.7 for a metal's p."}, "notes": ["Our DFT code projects the states on free atoms' orbitals, made orthogonal by Löwdin's method, and our own script averages over energy, so counts and shares are approximate.", "A shell's centre is the mean energy of the middle 80% of its filled states, over all its element's atoms, and its marks are the means around their 10% and 90% points. Its count includes its share of the bonds, so a formally empty shell has one too.", "What a shell has below the lowest energy that is counted, as in the 2s bands of N, O and F, is left out, so its count can be short.", "Energies are from the valence-band top, and states are counted down to −12 eV, or −17 for Cs 5p and Pb 6s. A shell may have gaps between its marks, so its centre is a mean and needn't be a level. Weight in a distant band can pull a mark far out, and the centre too.", "The shares of the highest filled and the lowest empty state are means over any states that are degenerate with them. Those within 0.3 eV can differ, since a flatter band nearby can outweigh that state.", "The rest of the states lies in shells that aren't named, such as most elements' outer s, or in no orbital, as between the atoms. Most metals' empty p shells aren't projected on, so their neighbours' counts and shares take in part of that weight.", "The empty d shell of Cs isn't projected on, so the other atoms' shares take in part of that weight.", "These states are calculated without spin–orbit coupling, which would split Cs 5p and Pb 6p.", "The remaining notes are on the crystal's structure and ground state.", "The gap in r²SCAN is typically 20 to 30% too narrow, by our tests."], "values": {"filled_shells": {"Cs 5p": {"electrons_per_atom": 5.9, "centre_eV": -6.32, "lower_mark_eV": -6.9, "upper_mark_eV": -5.3}, "Pb 6s": {"electrons_per_atom": 1.6, "centre_eV": -5.24, "lower_mark_eV": -7.6, "upper_mark_eV": -0.2}, "Pb 6p": {"electrons_per_atom": 1.2, "centre_eV": -2.36, "lower_mark_eV": -5.1, "upper_mark_eV": -0.2}, "Si 3p": {"electrons_per_atom": 0.9, "centre_eV": -3.79, "lower_mark_eV": -7.0, "upper_mark_eV": -1.7}, "O 2p": {"electrons_per_atom": 5.1, "centre_eV": -2.07, "lower_mark_eV": -5.6, "upper_mark_eV": -0.3}}, "shares_within_0.3_eV_of_the_valence_band_top_percent": {"O 2p": 78, "Pb 6s": 10, "Pb 6p": 8, "the rest": 3}, "shares_within_0.3_eV_of_the_conduction_band_bottom_percent": {"Pb 6p": 72, "O 2p": 15, "the rest": 13}, "shares_of_the_highest_filled_state_percent": {"O 2p": 69, "Pb 6s": 15, "Pb 6p": 13, "the rest": 3}, "shares_of_the_lowest_empty_state_percent": {"Pb 6p": 73, "O 2p": 12, "Si 3p": 1, "the rest": 14}}, "structure": {"cell": {"a": 5.788, "c": 8.406}, "sites": [["Cs", "2d", "1/3", "2/3", 0.4044], ["Pb", "2d", "1/3", "2/3", 0.8942], ["Si", "2c", 0, 0, 0.1967], ["O", "1a", 0, 0, 0], ["O", "6i", 0.1542, 0.8458, 0.7419]], "relaxed_in": "r²SCAN", "starting_structure": "a calculated one, made by putting other elements into a structure from the Materials Project or the Crystallography Open Database and relaxing it with the learned potential PET-OMat"}, "ground_state": {"method": "r²SCAN", "program": "our DFT code", "energy_above_hull_meV_per_atom": 0, "magnetic_order": "none"}, "notes_on_the_results": {"notes": ["The highest energy at which Cs 5p holds most of the states is −5.66 eV, and the next band begins 0.80 eV above that."]}, "run_times": {"this_property": ["Our DFT code, r²SCAN single point with density of states (13 atoms, 75 k-points, 847-point k-mesh for the density of states): 7 s on 16 vCPUs (AMD EPYC)."]}}